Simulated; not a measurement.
{"formula": "Ba3FeUSe6", "space_group": "R-3c", "property": "refractive index and optical absorption", "method": {"name": "r²SCAN+rVV10 by independent particles, moved to HSE06's gap, without excitons, local fields, phonons or spin–orbit coupling", "program": "dft", "known_error": "We have no test on magnets, and in our tests on 54 other crystals with direct gaps over 1.2 eV, it missed the refractive index measured below the gap by 3% on average."}, "notes": ["Spin–orbit coupling, which is left out, splits a partly filled f shell, and may change the gap and this spectrum markedly.", "HSE06 can open a false gap in a magnetic chalcogenide, pnictide or intermetallic compound of V, Cr, Fe, Co or Ni that is really a metal, or make a real gap far too wide: in one of our tests three times the measured one.", "The onsets share the error of HSE06's gap. We have no test on such magnets, and in our tests on four magnetic dioxides of actinides HSE06 missed the measured gap by 0.3 eV on average.", "The remaining notes are on the crystal's structure and ground state.", "A partly filled 5f shell has several states in r²SCAN, and a calculation can end in one that is up to 0.1 eV per atom above the lowest, with another gap and another ranking of the magnetic orders.", "The ground state's moments on uranium are the spins alone, without the orbital moments that spin–orbit coupling brings. The real moments on uranium, and their order, may be quite different, or they may vanish.", "r²SCAN puts the filled 5f levels of uranium too high and the empty ones too low, so the real gap may be much wider than r²SCAN's.", "r²SCAN+rVV10 can choose the wrong magnetic order, or give one to a crystal that really has none."], "caution": "Some of these results are doubtful; see the notes after them.", "values": {"refractive_index_at_long_wavelengths": 2.52, "electronic_permittivity": 6.33, "refractive_index_at_589_nm": 2.99, "refractive_index_at_589_nm_by_polarisation": {"across c": 2.6, "along c": 3.64}, "birefringence_at_long_wavelengths": 0.258, "birefringence_at_589_nm": 1.063, "abbe_number": null, "onset_of_direct_absorption_at_1_per_μm_eV": 1.92, "onset_above_band_gap_eV": 0.02, "onset_of_direct_absorption_at_10_per_μm_eV": 2.19, "direct_absorption_at_589_nm_per_μm": 1.5, "efficiency_of_an_ideal_solar_cell_0.5_μm_thick_by_direct_absorption_percent": 21.3}, "structure": {"cell": {"a": 12.524, "c": 13.899}, "sites": [["Ba", "18e", 0.3818, 0, 0.25], ["Fe", "6b", 0, 0, 0], ["U", "6a", 0, 0, 0.25], ["Se", "36f", 0.028, 0.1825, 0.3851]], "relaxed_in": "r²SCAN+rVV10", "starting_structure": "a calculated one from the Materials Project"}, "ground_state": {"method": "r²SCAN+rVV10", "program": "dft", "energy_above_hull_meV_per_atom": 0, "magnetic_order": "antiferromagnetic"}, "notes_on_the_results": {"notes": ["Every transition is moved up by 1.27 eV, which makes the least direct gap 1.90 eV, as in HSE06. That is also its band gap.", "The transition across r²SCAN+rVV10's least direct gap is weak: its Kane energy 2|p|²/m is 0.03 eV, as a mean over polarisations (0.03 across c and 0.02 along c). The first transition at that point whose mean Kane energy is 1 eV or more lies 2.42 eV higher.", "Some polarisation reaches 1 per μm at 1.90 eV, and at 2.59 eV all of them do, a spread of 0.69 eV. By axis, it is first reached at 1.92 eV across c and 2.04 eV along c. In between, the strongest absorption falls back to 1.1 per μm, at 2.04 eV.", "Up to 9 eV, the mean ε₂, smoothed by 0.1 eV, has peaks of 3.0 at 2.3 eV and 9.3 at 7.4 eV.", "Light of 589 nm lies above the direct gap, so the index there is the real part of a complex one, which we haven't tested and which can change fast with the wavelength. The mean index doesn't rise from 656 nm to 486, where it is 2.80 and 2.54, so it has no Abbe number.", "Sunlight (AM1.5G) offers 17.0 mA/cm² above the band gap of 1.90 eV, of which a film 500 nm thick on a mirror, with no reflection at its front, absorbs 14.5. With only the radiative loss of a perfect absorber with that gap, a film's efficiency would be 21.3%. That is as uncertain as the absorption near the edge.", "The shift exceeds the gap that it corrects, so the strength of the absorption near the edge is uncertain. Where that absorption is strong, the index is uncertain too, even at long wavelengths. In a magnet one shift for all transitions is crude, and those within an ion's own shell, which colour many such crystals, are missing. Its magnetic order, with its orbitals, has less symmetry than the given structure, and so adds to any difference between polarisations. Domains, or warmth, would average that part out. With uranium, spin–orbit coupling could lower the edge by anything from almost nothing to about 1.2 eV, and no value from this spectrum is corrected for that. If p, d or f levels of uranium form a band edge, spin–orbit coupling mixes them, which can brighten a weak or forbidden transition, though not one that parity forbids, and can shrink the spread between polarisations. r²SCAN+rVV10 misplaces the f levels of uranium, so the transitions from or to them are unreliable.", "The order of its spins splits polarisations that the given structure makes alike, so the spread of the onsets is unsure, and the birefringence may owe something to that order.", "The remaining notes are on the crystal's structure and ground state.", "In its magnetic order, a distortion shifts atoms by up to 0.03 Å, which is averaged out in the structure that is given.", "The ground state's band edges weren't searched for again with spin–orbit coupling, so its gap with that may be too wide."]}, "run_times": {"this_property": ["HSE06 single point with band energies (44 atoms, 4 k-points, bands at 2 k-points, spin-polarised): 59 min on 32 vCPUs (AMD EPYC).", "PBEsol+U single point (44 atoms, 4 k-points, spin-polarised): 9.0 min on 16 vCPUs (AMD EPYC).", "PBEsol+U search for the lowest filling of the orbitals, with its SCF unconverged (44 atoms, 4 k-points, spin-polarised, light settings): 15 min on 4 vCPUs (AMD EPYC).", "HSE06 single point with band energies, with its SCF unconverged, 2 runs (44 atoms, 4 k-points, bands at 2 k-points, spin-polarised): 24 to 32 min each on 32 vCPUs (AMD EPYC).", "r²SCAN+rVV10 single point with independent-particle optics (44 atoms, 45 k-points, 349 empty bands, k·p interpolation between the k-points, spin-polarised): 3.5 h on 32 vCPUs (Intel Xeon).", "r²SCAN+rVV10 single point with independent-particle optics (44 atoms, 45 k-points, 1 k-point for the optics, 196 empty bands, spin-polarised): 6.4 min on 16 vCPUs (AMD EPYC).", "Together these used 177 vCPU-hours."]}}